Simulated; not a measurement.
{"formula": "NiTe4O12", "space_group": "P1", "property": "Bader charges", "method": {"name": "r²SCAN+U (U = 2.4 eV on Ni), with Bader's analysis of the density", "program": "our DFT code", "known_error": "In our tests on over 100 crystals, our DFT code's and VASP's mean charges of an element differed by 0.01 e in the median, and by about 0.3 e at most, in perchlorates, where our DFT code's match a calculation with all the electrons."}, "notes": ["Sites are numbered by element in the order of the structure's list, and are given only where an element's atoms differ by 0.05 e or more.", "A Bader charge is not an oxidation state: in a salt it's usually smaller, and in an alloy it also counts how the atoms share the space.", "Our own script averages the atoms' charges, and gives any maximum of the density on a bond between two like atoms of a non-metal or metalloid to those atoms.", "The values leave out spin–orbit coupling.", "The remaining notes are on the crystal's structure and ground state.", "In our tests on oxides of divalent Mn or Ni, the gap in r²SCAN with a U was mostly too narrow, by up to 1.8 eV.", "r²SCAN+U can choose the wrong magnetic order, or give one to a crystal that really has none."], "caution": "The crystal's structure or ground state is in some doubt; see the notes after the results.", "structure": {"cell": {"a": 5.043, "b": 5.523, "c": 7.533, "alpha": 84.01, "beta": 89.8, "gamma": 89.4}, "sites": [["Ni", "1a", -0.0008, 0.0019, 0.0007], ["Te", "1a", 0.0099, 0.3954, 0.6948], ["Te", "1a", 0.0235, 0.4051, 0.2242], ["Te", "1a", 0.4992, 0.8822, 0.6976], ["Te", "1a", 0.5105, 0.8741, 0.2154], ["O", "1a", 0.1258, 0.3436, 0.9294], ["O", "1a", 0.1802, 0.0167, 0.2432], ["O", "1a", 0.2054, 0.6895, 0.6274], ["O", "1a", 0.3004, 0.1798, 0.6201], ["O", "1a", 0.3651, 0.5568, 0.2704], ["O", "1a", 0.3626, 0.8589, 0.942], ["O", "1a", 0.6372, 0.8965, 0.4552], ["O", "1a", 0.686, 0.1556, 0.1241], ["O", "1a", 0.7066, 0.5879, 0.767], ["O", "1a", 0.806, 0.0743, 0.7616], ["O", "1a", 0.8228, 0.7072, 0.1313], ["O", "1a", 0.8693, 0.41, 0.4631]], "relaxed_in": "r²SCAN+U (U = 2.4 eV on Ni)", "starting_structure": "a calculated one from the Alexandria database"}, "values": {"mean_charges_e": {"Ni": 1.35, "Te": 3.22, "O": -1.19}, "charges_of_unlike_sites_e": {"Te1": 3.42, "Te2": 2.62, "Te3": 3.43, "Te4": 3.4, "O1": -1.16, "O2": -1.19, "O3": -1.2, "O4": -1.18, "O5": -1.18, "O6": -1.2, "O7": -1.19, "O8": -1.16, "O9": -1.18, "O10": -1.2, "O11": -1.21, "O12": -1.17}, "mean_basin_volumes_Å3": {"Ni": 8.6, "Te": 10.0, "O": 13.4}}, "ground_state": {"method": "r²SCAN+U", "program": "our DFT code", "energy_above_hull_meV_per_atom": 108, "magnetic_order": "ferromagnetic", "kind_of_order_is_decided_in_this_method": false}, "notes_on_the_results": {"notes": ["The remaining notes are on the crystal's structure and ground state.", "The magnetic order is undecided, since the lowest states are too close to rank with confidence."]}, "run_times": {"this_property": ["Our DFT code, r²SCAN+U single point with Bader charges (17 atoms, 192 k-points, spin-polarised): 92 s on 16 vCPUs (AMD EPYC)."]}}